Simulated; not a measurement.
{"formula": "Tl2CeTmSe4", "space_group": "P2/m", "property": "relaxed structure and formation energy", "method": {"name": "r²SCAN+rVV10", "program": "our DFT code"}, "notes": ["A learned potential took the relaxation's first steps, and DFT finished it. No distortion of lower symmetry was looked for, except any that an order of spins or orbitals brings, so the crystal may be unstable against one.", "The hull is built from a list of measured and predicted phases of these elements, in the same method. Most of those were relaxed by a learned potential and then loosely by DFT, which in a few left the potential's cell as it was.", "A label such as Tl1 counts that element's sites, in the structure's order.", "Our list of phases has no other structure of this formula, so none was compared.", "Tm is calculated as trivalent, with its 4f electrons held in the core, so their moment and levels are left out. Its PAW file is pslibrary's, regenerated with an added f projector that was set by agreement with VASP.", "Holding 4f in the core leaves false steps in formation energy from one lanthanide to the next. The energy above the hull mostly cancels these steps. r²SCAN leaves the 4f electron of trivalent Ce at the Fermi level, which can make an insulator a metal. A partly filled 4f shell has several states in r²SCAN, and a calculation can end in one that is up to 0.1 eV per atom above the lowest. A frozen 4f shell overstates the lanthanides' contraction. In our r²SCAN tests against measured cells, insulators' volumes were typically 2% too large with Pr or Nd and 1 to 2% too small with Dy to Tm, against 0.5% too large with Y, La or Lu. Tm's empty 4f level may really lie below the conduction band, and narrow the gap.", "r²SCAN+rVV10 can choose the wrong magnetic order, or give one to a crystal that really has none.", "The moment on Ce is the spin alone, without the orbital moment, which opposes the spin and is usually larger."], "caution": "Some of these results are doubtful; see the notes after them.", "values": {"formation_energy_eV_per_atom": -1.577, "energy_above_hull_meV_per_atom": 10, "band_gap_eV": 0.88, "gap_is_direct": false, "least_direct_gap_eV": 0.9, "density_g_per_cm3": 7.32, "volume_Å3_per_atom": 29.32, "magnetic_order_without_the_4f_moments_of_Tm": "ferromagnetic", "kind_of_order_is_decided_in_this_method": false, "net_moment_without_the_4f_moments_of_Tm_μB_per_formula_unit": 1.0, "dimensions_of_bonding": 3, "is_polar": false, "nearest_neighbours_Å": {"Tm–Se": 2.84, "Ce–Se": 2.95, "Tl–Se": 3.25}, "neighbours": {"Tl1": "6 Se (4 at 3.35 and 2 at 3.36 Å) [TlSe₆ octahedron, angles 78 to 102°]", "Tl2": "6 Se (2 at 3.25 and 4 at 3.26 Å) [TlSe₆ octahedron, angles 77 to 103°]", "Ce": "6 Se (4 at 2.95 and 2 at 2.96 Å) [CeSe₆ octahedron, angles 85 to 95°]", "Tm": "6 Se (2 at 2.84 and 4 at 2.85 Å) [TmSe₆ octahedron, angles 85 to 95°]", "Se1": "1 Tm at 2.84 Å, 2 Ce at 2.95 Å and 3 Tl (2 at 3.26 and 1 at 3.36 Å)", "Se2": "2 Tm at 2.85 Å, 1 Ce at 2.96 Å and 3 Tl (1 at 3.25 and 2 at 3.35 Å)"}, "lowest_mixture_of_other_formulas": [{"formula": "TlCeSe2", "space_group": "R-3m", "share_of_atoms": 0.5, "formation_energy_eV_per_atom": -1.577, "structure_is_by_analogy": true}, {"formula": "TlTmSe2", "space_group": "R-3m", "share_of_atoms": 0.5, "formation_energy_eV_per_atom": -1.597, "structure_is_from": "the Materials Project"}], "energy_above_that_mixture_meV_per_atom": 10}, "structure": {"cell": {"a": 7.292, "b": 4.197, "c": 8.034, "beta": 107.45}, "sites": [["Tl", "1a", 0, 0, 0], ["Tl", "1e", 0.5, 0.5, 0], ["Ce", "1f", 0, 0.5, 0.5], ["Tm", "1g", 0.5, 0, 0.5], ["Se", "2m", 0.2495, 0, 0.7102], ["Se", "2n", 0.277, 0.5, 0.2952]], "relaxed_in": "r²SCAN+rVV10", "before_relaxation": {"source": "a calculated one from the Alexandria database", "space_group": "P2/m", "cell": {"a": 7.356, "b": 4.24, "c": 8.129, "beta": 107.41}, "sites": [["Tl", "1a", 0, 0, 0], ["Tl", "1e", 0.5, 0.5, 0], ["Ce", "1f", 0, 0.5, 0.5], ["Tm", "1g", 0.5, 0, 0.5], ["Se", "2m", 0.2462, 0, 0.7072], ["Se", "2n", 0.2761, 0.5, 0.2973]]}}, "notes_on_the_results": {"notes": ["Through its 6 Se, Tl1 shares edges with 6 Tl, 4 Ce and 2 Tm, and corners with 6 Tm. Through its 6 Se, Tl2 shares edges with 6 Tl, 2 Ce and 4 Tm, and corners with 6 Ce. Through its 6 Se, Ce shares edges with 6 Tl, 2 Ce and 4 Tm, and corners with 6 Tl. Through its 6 Se, Tm shares edges with 6 Tl, 4 Ce and 2 Tm, and corners with 6 Tl.", "The formation energy is relative to hcp Tl, fcc Ce, hcp Tm (taken without spin, though weak 5d moments would lower that metal by about 25 meV per atom in r²SCAN with 4f frozen) and trigonal Se.", "The magnetic order is undecided, since the states that were compared may fill their orbitals differently.", "The band gap is indirect, from the zone-boundary point k = (0.5, 0.5, 0) to a point near k = (0.5, 0.28, −0.5). Both edges of the gap belong to the majority spin. The least direct gap within one spin lies at the zone-boundary point k = (0, 0.5, 0.5). The calculation leaves out spin–orbit coupling, which may narrow or close its gap. In our tests on 202 insulators with thallium, it took 0.15 eV off the gap in the median, and up to 1.0. Here k is in the reciprocal axes of the conventional cell.", "Its bands and formation energy have no values with spin–orbit coupling, since VASP, which has to add it for this crystal, doesn't find our DFT code's gap, or its lack of one.", "Beside the open 4f shell of trivalent Ce, the gap in r²SCAN+rVV10 usually opens at the 4f levels, and one of this size was typically a third of HSE06's in our tests."], "on_the_method": {"known_error": "On compounds with a large volume per atom in our tests, it missed measured formation enthalpies by 0.06 eV per atom and volumes by 1.7% on average. Its competing phases and elements may have used any of our builds. Put on one zero, their energies agreed within 0.13 meV per atom in nine of ten, but about one magnetic run in fifty ended in another state."}}, "run_times": {"relaxation_and_ground_state": ["The learned potential PET-OMat, first guess at the structure, which DFT may not use (8 atoms): 10 s on 4 vCPUs (AMD EPYC).", "Our DFT code, r²SCAN+rVV10 single point, 4 runs (8 atoms, spin-polarised): from 27 s to 45 s (both of those: 96 k-points, light settings) on 4 vCPUs (AMD EPYC), summing to 2.4 min.", "Our DFT code, r²SCAN+rVV10 single point, 9 runs (spin-polarised): from 19 s (16 atoms, 48 k-points, light settings) to 2.1 min (16 atoms, 90 k-points) on 16 vCPUs, summing to 8.7 min.", "Our DFT code, r²SCAN+rVV10 relaxation, 5 runs (spin-polarised): from 2.8 min (8 atoms, 80 k-points, 8 steps) to 6.6 min (16 atoms, 40 k-points, 4 steps) on 16 vCPUs (Intel Xeon), summing to 20 min.", "Our DFT code, r²SCAN+rVV10 relaxation (16 atoms, 90 k-points, spin-polarised, 4 steps): 3.1 min on 32 vCPUs (AMD EPYC).", "Our DFT code, r²SCAN+rVV10 single point (8 atoms, 80 k-points, light settings): 5 s on 4 vCPUs (AMD EPYC).", "Our DFT code, r²SCAN+rVV10 single point with band energies, 3 runs (8 atoms, 168 k-points, spin-polarised): from 47 s (bands at 172 k-points) to 77 s (bands at 31 k-points) on 16 vCPUs, summing to 3.0 min."]}}